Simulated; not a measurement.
{"molecule": "RhH2F", "what": "How fluorodihydridorhodium ionises, takes up an electron and breaks into ions, in the gas", "formula": "H2FRh", "about": "Each species is calculated as one molecule in vacuum, in its lowest form found. Molecules are chosen to fill series, and some have never been made.", "series": ["The ions of MH2F, in the gas", "The ions of RhH2X, in the gas", "The ions of RhHₙF, in the gas", "The ions of RhH₃₋ₙFₙ, in the gas", "Ions by the loss of H from MH2F, in the gas", "Ions by the loss of H from RhH2X, in the gas", "Ions by the loss of H from RhH₃₋ₙFₙ, in the gas", "Ions by the loss of F from MH2F, in the gas", "Ions by the loss of X from RhH2X, in the gas", "Ions by the loss of F from RhHₙF, in the gas", "Ions by the loss of F from RhH₃₋ₙFₙ, in the gas"], "method": {"program": "PySCF 2.15.1, with density fitting. Our own code converges most of its orbitals, by direct minimisation, moves the atoms, and does some of its sums in a faster order.", "structures": "Relaxed in ωB97X-D3(BJ) and def2-TZVP (def2-SVP on C and H past 12 atoms), with core potentials beyond Kr, and with diffuse s and p functions for an anion. Differences of its forces gave the harmonic vibrations. Hirshfeld's charges and spins rest on spherical, spin-restricted Hartree–Fock atoms in their ground configurations, with fractional fillings.", "search": "A neutral's shapes, conformers and spins were searched with the learned potential OrbMol-v2, and then with DFT. Each ion was relaxed in its likely spins, first in def2-SVP, from the neutral's structure, from forms that the potential proposed and, with up to 8 atoms, from stretched and bent ones. It's the lowest form that any start reached, even if its bonds changed. Other isomers weren't searched for, and may lie lower.", "energies": "Differences of single points on those structures, with all electrons and scalar relativity (X2C), in x2c-TZVPPall with diffuse s, p and d functions (on H, x2c-TZVPall with a diffuse s). Each electronic state is the lowest found in ωB97X-D3(BJ), and the other methods start from it. Open shells are unrestricted, and so is a singlet where that was found to lower it. The main method is ωB97M-V, whose VV10 term is added after convergence, and B2GP-PLYP is a double hybrid. Each species has the spin that is lowest in ωB97M-V, unless all three other functionals put another lower. PBE0, and r²SCAN more so, tend to spread a hole or an extra electron too widely, which makes such ions too stable. An anion counts only if it holds its electron, in ωB97M-V and at its own structure, since the energy of one that doesn't depends on the basis.", "CCSD(T)": "On BHandHLYP's determinant of the same state, in x2c-QZVPPall with diffuse s to f functions (on H, x2c-TZVPPall with diffuse s and p). The empty orbitals are cut to the natural ones with fillings over about 10⁻⁴, and MP2 adds the rest. The valence is correlated, with the outer core of groups 1 to 12 and the filled d shell of groups 13 and 14. It isn't extrapolated to a complete basis.", "shared_terms": "Every method's value includes the same spin–orbit shift, from two-component X2C with Boettger's screening, in a split-valence basis, with 30% exact and 70% non-collinear Slater exchange, whose spin part is scaled where a transition metal's spin would otherwise change. In tests that scaling itself lowered a state by up to 0.14 eV (2% of an ionisation energy), and which states had it isn't recorded. The shift can also miss much of a degenerate level's lowering, which matters most in small radicals of heavy metals. Adiabatic values and thresholds are for 0 K, with the same unscaled zero-point energies. Vertical ones have none. An affinity is positive where the anion lies below the neutral."}, "checks_against_measurements": ["On 24 measured vertical ionisation energies of transition metals' compounds (d⁰ and d¹⁰ halides and oxides, metallocenes and two carbonyls), ωB97M-V is off by a mean of 0.22 eV (2.3%), which passes the limit of 5% that was set beforehand, as do its trends. It had no case like this one, so this counts as unchecked.", "On 23 measured adiabatic ionisation energies of transition metals' compounds (small oxides, carbonyls, Cp compounds and three monofluorides), ωB97M-V is off by a mean of 0.22 eV (2.9%), which passes the limit of 5% that was set beforehand, as do its trends. It had no case like this one, so this counts as unchecked.", "On 36 measured adiabatic electron affinities of transition metals' compounds (mostly oxides and carbonyls, with only two halides), ωB97M-V is off by a mean of 0.20 eV (9.8%), which passes the limit of 12% that was set beforehand, as do its trends. It had no case like this one, so this counts as unchecked.", "On 14 measured vertical detachment energies (two thirds of them of metal halides' closed-shell anions), ωB97M-V is off by a mean of 0.13 eV (2.7%), but that is too few to judge. It gave no value for 1 more. Its mean signed error is -2.0%, and its largest is 0.22 eV. Its differences between related molecules are 17% off, and 5 of the 5 that are clearly not zero have the right sign. The other methods' mean errors are PBE0-D3(BJ) 11.1% on 14, r²SCAN-D4 15.0% on 14, B2GP-PLYP-D3(BJ) 5.4% on 14, CCSD(T) 1.2% on 14.", "On 16 measured thresholds of dissociative ionisation (of halomethanes, three hydrides and three carbonyls), ωB97M-V is off by a mean of 0.25 eV (2.1%), which passes the limit of 3% that was set beforehand, as do its trends. It had no case like this one, so this counts as unchecked.", "Vertical affinities and the other thresholds have no check of their own."], "check_of_the_search": "120 of these molecules, of up to 25 atoms, were drawn at random and calculated again from other starts, with twice the search. Of 63 main-group ones, 59 kept their ionisation energies and adiabatic affinity within 0.05 eV (about 0.5% of an ionisation energy), and in 1 a value changed by over 0.2 eV or only one search found the ion. Of 57 with a transition metal, 54 kept their ionisation energies and adiabatic affinity within 0.05 eV (about 0.5% of an ionisation energy), and in none a value changed by over 0.2 eV or only one search found the ion.", "check_in_a_second_code": "Psi4 1.11 repeated ωB97M-V's single points for 56 small molecules drawn at random, from its own first guess and with no search for the electronic state. Of 99 adiabatic ionisation energies and affinities, 88 agree within 0.02 eV (about 0.2% of an ionisation energy, or 1% of an affinity), and 9 differ by over 0.1 eV. In 8 of those Psi4's total energies are the higher, as they would be if it stopped in a higher state. The median difference is 0.3 meV. ", "doubts": ["Some of these results are doubtful; see the notes after them."], "ionisation": {"vertical_ionisation_energy": {"eV": {"ωB97M-V": 10.07, "PBE0-D3(BJ)": 9.95, "r²SCAN-D4": 9.82, "B2GP-PLYP-D3(BJ)": 10.05, "CCSD(T)": 10.03}, "agreement": "They agree on its sign, and span 0.25 eV (2% of ωB97M-V's).", "of_which_eV": {"spin–orbit": -0.05}}, "adiabatic_ionisation_energy": {"the_ion_is": "rearranged", "eV": {"ωB97M-V": 9.3, "PBE0-D3(BJ)": 9.26, "r²SCAN-D4": 9.43, "B2GP-PLYP-D3(BJ)": 9.38, "CCSD(T)": 9.47}, "agreement": "They agree on its sign, and span 0.21 eV (2% of ωB97M-V's).", "of_which_eV": {"zero-point": -0.02, "spin–orbit": -0.03}}, "the_ion's_relaxation_from_the_neutral's_structure_in_ωB97M-V_eV": -0.77, "the_orbital_that_is_emptied_in_ωB97M-V": {"percent_on": {"Rh 4d": 81, "F 2p": 18}, "rms_radius_Å": 1.2, "without_that_electron_it_is_a": "doublet"}, "notes": ["RhH2F⁺ has 1 new H–H contact at a bonding distance (0.79 Å).", "A spectrum is unlikely to show the adiabatic value, since that form is so unlike the neutral, and a barrier may lie between them."]}, "attachment": {"vertical_electron_affinity": {"eV": {"ωB97M-V": 0.96, "PBE0-D3(BJ)": 1.04, "r²SCAN-D4": 1.1, "B2GP-PLYP-D3(BJ)": 1.07, "CCSD(T)": 1.05}, "agreement": "They agree on its sign, and span 0.14 eV (15% of ωB97M-V's).", "of_which_eV": {"spin–orbit": -0.01}}, "adiabatic_electron_affinity": {"eV": {"ωB97M-V": 2.21, "PBE0-D3(BJ)": 2.2, "r²SCAN-D4": 2.15, "B2GP-PLYP-D3(BJ)": 2.27, "CCSD(T)": 2.26}, "agreement": "They agree on its sign, and span 0.12 eV (5% of ωB97M-V's).", "of_which_eV": {"zero-point": 0.09, "spin–orbit": 0.03}}, "anion's_vertical_detachment_energy": {"eV": {"ωB97M-V": 2.84, "PBE0-D3(BJ)": 2.73, "r²SCAN-D4": 2.68, "B2GP-PLYP-D3(BJ)": 2.91, "CCSD(T)": 2.91}, "agreement": "They agree on its sign, and span 0.23 eV (8% of ωB97M-V's).", "of_which_eV": {"spin–orbit": -0.04}}, "the_ion's_relaxation_from_the_neutral's_structure_in_ωB97M-V_eV": -1.12, "the_extra_electron's_orbital_in_the_relaxed_anion_in_ωB97M-V": {"percent_on": {"Rh 4d": 86, "Rh 5s": 7, "F 2p": 6}, "rms_radius_Å": 1.2, "without_that_electron_it_is_a": "triplet"}}, "breaking": {"a_threshold_is": "The least energy that an electron has to bring, for two parts at rest in their lowest forms. An ion can appear later than that, since no barrier or rate of breaking is calculated, and attachment happens only at the molecule's resonances, which aren't calculated either. A negative threshold means that the step gives out energy. To break a bond into neutrals or an ion pair, an electron usually has to excite the molecule first, which can take several eV more than the energy given. Only the breaks that are listed were calculated, and another, such as one within a ligand or the loss of H2 or HX, may need less.", "breaks": [{"parts": [{"species": "RhHF", "name": "fluorohydridorhodium", "spins": {"RhHF": "doublet"}, "notes": ["Its ions weren't calculated here."]}, {"species": "H", "name": "hydrogen atom", "spins": {"H": "doublet", "H⁺": "singlet", "H⁻": "singlet"}, "in_ωB97M-V_eV": {"adiabatic ionisation energy": 13.45, "adiabatic electron affinity": 0.76}}], "thresholds": [{"bond dissociation energy at 0 K": "RhH2F → RhHF + H", "eV": {"ωB97M-V": 2.69, "PBE0-D3(BJ)": 2.65, "r²SCAN-D4": 2.86, "B2GP-PLYP-D3(BJ)": 2.72, "CCSD(T)": 2.83}, "agreement": "They agree on its sign, and span 0.21 eV (8% of ωB97M-V's).", "of_which_eV": {"zero-point": -0.24, "spin–orbit": -0.04}}, {"dissociative ionisation": "e⁻ + RhH2F → RhHF + H⁺ + 2 e⁻", "eV": {"ωB97M-V": 16.14, "PBE0-D3(BJ)": 16.28, "r²SCAN-D4": 16.46, "B2GP-PLYP-D3(BJ)": 16.29, "CCSD(T)": 16.43}, "agreement": "They agree on its sign, and span 0.32 eV (2% of ωB97M-V's).", "of_which_eV": {"zero-point": -0.24, "spin–orbit": -0.04}, "dissociation_energy_of_RhH2F⁺_into_these_in_ωB97M-V_eV": 6.84}, {"dissociative attachment": "e⁻ + RhH2F → RhHF + H⁻", "eV": {"ωB97M-V": 1.92, "PBE0-D3(BJ)": 2.06, "r²SCAN-D4": 2.18, "B2GP-PLYP-D3(BJ)": 2.21, "CCSD(T)": 2.11}, "agreement": "They agree on its sign, and span 0.29 eV (15% of ωB97M-V's).", "of_which_eV": {"zero-point": -0.24, "spin–orbit": -0.04}, "dissociation_energy_of_RhH2F⁻_into_these_in_ωB97M-V_eV": 4.14}]}, {"parts": [{"species": "RhH2", "name": "rhodium dihydride", "spins": {"RhH2": "doublet"}, "notes": ["Its ions weren't calculated here."]}, {"species": "F", "name": "fluorine atom", "spins": {"F": "doublet", "F⁺": "triplet", "F⁻": "singlet"}, "in_ωB97M-V_eV": {"adiabatic ionisation energy": 17.43, "adiabatic electron affinity": 3.34}}], "thresholds": [{"bond dissociation energy at 0 K": "RhH2F → RhH2 + F", "eV": {"ωB97M-V": 3.64, "PBE0-D3(BJ)": 3.52, "r²SCAN-D4": 3.81, "B2GP-PLYP-D3(BJ)": 3.61, "CCSD(T)": 3.69}, "agreement": "They agree on its sign, and span 0.29 eV (8% of ωB97M-V's).", "of_which_eV": {"zero-point": -0.14, "spin–orbit": -0.01}}, {"dissociative ionisation": "e⁻ + RhH2F → RhH2 + F⁺ + 2 e⁻", "eV": {"ωB97M-V": 21.07, "PBE0-D3(BJ)": 20.95, "r²SCAN-D4": 21.33, "B2GP-PLYP-D3(BJ)": 20.98, "CCSD(T)": 21.01}, "agreement": "They agree on its sign, and span 0.38 eV (2% of ωB97M-V's).", "of_which_eV": {"zero-point": -0.14, "spin–orbit": 0.0}, "dissociation_energy_of_RhH2F⁺_into_these_in_ωB97M-V_eV": 11.77}, {"dissociative attachment": "e⁻ + RhH2F → RhH2 + F⁻", "eV": {"ωB97M-V": 0.3, "PBE0-D3(BJ)": 0.3, "r²SCAN-D4": 0.52, "B2GP-PLYP-D3(BJ)": 0.25, "CCSD(T)": 0.34}, "agreement": "They agree on its sign, and span 0.27 eV (90% of ωB97M-V's).", "of_which_eV": {"zero-point": -0.14, "spin–orbit": 0.0}, "dissociation_energy_of_RhH2F⁻_into_these_in_ωB97M-V_eV": 2.51}]}], "notes": ["Some or all of the channels that give an ion of RhHF or RhH2 are missing here, and they may need much less than those given."]}, "structures": [{"species": "RhH2F", "spin": "singlet", "spins_relaxed": ["singlet", "triplet", "quintet"], "starts_relaxed": {"by the learned potential": 28, "by DFT": 14}, "in_ωB97X-D3(BJ)": {"parts": [{"part": "Rh", "count": 1, "Hirshfeld_charge_e": 0.41}, {"part": "H", "count": 2, "distances_Å": {"Rh–H": 1.501}, "Hirshfeld_charge_e": -0.04}, {"part": "F", "count": 1, "distances_Å": {"Rh–F": 1.858}, "Hirshfeld_charge_e": -0.32}], "angles_degrees": {"F–Rh–H": [98], "H–Rh–H": [82]}, "zero_point_energy_eV": 0.452, "harmonic_wavenumbers_cm⁻¹": "588 599 658 767 2314 2367", "atoms_Å": "Rh 0.000 0.000 0.000; H -0.246 1.307 -0.697; H -0.605 0.749 1.153; F 1.788 0.267 0.426"}}, {"species": "RhH2F⁺", "spin": "quartet", "⟨S²⟩_in_ωB97M-V": 3.76, "spins_relaxed": ["doublet", "quartet"], "electronic_energies_of_other_low_spins_over_this_one_eV": {"doublet": {"ωB97M-V": 0.08, "PBE0-D3(BJ)": 0.17, "r²SCAN-D4": 0.11, "B2GP-PLYP-D3(BJ)": 0.16}}, "starts_relaxed": {"by the learned potential": 44, "by DFT": 16}, "in_ωB97X-D3(BJ)": {"parts": [{"part": "Rh", "count": 1, "Hirshfeld_charge_e": 0.98, "Hirshfeld_spin": 2.52}, {"part": "H", "count": 2, "distances_Å": {"Rh–H": 1.945}, "Hirshfeld_charge_e": 0.09, "Hirshfeld_spin": 0.03}, {"part": "F", "count": 1, "distances_Å": {"Rh–F": 1.819}, "Hirshfeld_charge_e": -0.17, "Hirshfeld_spin": 0.42}], "angles_degrees": {"F–Rh–H": [136], "H–Rh–H": [23]}, "zero_point_energy_eV": 0.43, "harmonic_wavenumbers_cm⁻¹": "182 359 691 751 1146 3799", "atoms_Å": "Rh 0.000 0.000 0.000; H -1.381 1.295 -0.446; H -1.365 1.341 0.340; F 1.818 -0.047 -0.034"}}, {"species": "RhH2F⁻", "spin": "doublet", "⟨S²⟩_in_ωB97M-V": 0.75, "spins_relaxed": ["doublet", "quartet"], "starts_relaxed": {"by the learned potential": 24, "by DFT": 9}, "in_ωB97X-D3(BJ)": {"parts": [{"part": "Rh", "count": 1, "Hirshfeld_charge_e": -0.1, "Hirshfeld_spin": 1.0}, {"part": "H", "count": 2, "distances_Å": {"Rh–H": 1.551}, "Hirshfeld_charge_e": -0.18, "Hirshfeld_spin": 0.0}, {"part": "F", "count": 1, "distances_Å": {"Rh–F": 2.075}, "Hirshfeld_charge_e": -0.55, "Hirshfeld_spin": 0.01}], "angles_degrees": {"F–Rh–H": [146, 147], "H–Rh–H": [67]}, "zero_point_energy_eV": 0.365, "harmonic_wavenumbers_cm⁻¹": "213 390 398 752 2026 2113", "atoms_Å": "Rh 0.000 0.000 0.000; H -1.114 0.703 -0.819; H -1.318 0.176 0.802; F 1.952 -0.705 -0.008"}}], "notes_on_the_results": {"doubts": ["One start of RhH2F rearranged or fell apart, and ended 0.2 eV lower in the search's def2-SVP. The values are for the intact form.", "The doublet of RhH2F⁺ lies too close to its quartet to be sure of its spin."]}, "run_times": ["search over shapes, conformers and spins, with the learned potential OrbMol-v2, 3 runs (3 to 4 atoms): 13 to 19 s each on 4 vCPUs (AMD EPYC, Intel Xeon).", "ωB97X-D3(BJ) relaxations of a neutral species, with its vibrations, and its single points in four functionals and with spin–orbit coupling, and its ions at that structure, its Hartree–Fock orbitals and its dipole in small fields, in PySCF, 3 runs (1 to 4 atoms): 6 to 233 s each on 4 vCPUs (AMD EPYC).", "CCSD(T) in a quadruple-zeta basis, in PySCF, 4 runs (3 to 4 atoms): 75 to 182 s each on 8 vCPUs (AMD EPYC, Intel Xeon).", "search over the ions' shapes, conformers and spins, with the learned potential OrbMol-v2 (4 atoms): 57 s on 4 vCPUs (Intel Xeon).", "ωB97X-D3(BJ) relaxations of a cation, with its vibrations, and its single points in four functionals and with spin–orbit coupling, in PySCF, 3 runs (1 to 4 atoms): 4 to 438 s each on 4 vCPUs (AMD EPYC).", "ωB97X-D3(BJ) relaxations of an anion, with its vibrations, and its single points in four functionals and with spin–orbit coupling, in PySCF, 3 runs (1 to 4 atoms): 4 to 260 s each on 4 vCPUs (AMD EPYC).", "ωB97X-D3(BJ) relaxations of a neutral species, with its vibrations, and its single points in four functionals and with spin–orbit coupling, in PySCF, 2 runs (3 atoms): 86 to 157 s each on 4 vCPUs (AMD EPYC).", "CCSD(T) in a quadruple-zeta basis, in PySCF, 7 runs (1 to 3 atoms): 4 to 48 s each on 4 vCPUs (AMD EPYC)."]}